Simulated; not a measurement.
{"formula": "PbO", "space_group": "P4/nmm", "property": "the electronic and static permittivities, Born charges and optical vibrations at Γ", "method": {"name": "the dielectric response, starting from the crystal as relaxed in PBEsol", "program": "our DFT code", "run_in": "PBEsol", "as_run": ["Our DFT code calculated the response to a field and the vibrations at Γ by perturbation theory in PBEsol, for the relaxed crystal."], "by_quantity": ["birefringence: PBEsol, of the electrons alone, at long wavelengths; in size", "refractive index: PBEsol, of the electrons alone, at long wavelengths"], "in_general": "Perturbation theory gives the electronic permittivity and, except in most magnets, the Born charges. Where it can't take the ground state's functional, another stands in. Harmonic vibrations give the ions' part. Against measurements, r²SCAN's electronic permittivity was typically 5% off (HSE06's 2%), at worst 31% high or 66% low, and the top frequency 3%. Across 120 crystals, r²SCAN's static permittivity was typically 4% off below 20, and 21% above. Our DFT code gives the electrons' response and force constants. A repeat uses VASP. Our own scripts take slopes where runs give only forces or Berry phases, impose symmetry and sum rules, find the modes, and apply Gonze and Lee's formulas."}, "notes": ["Our DFT code calculated the response to a field and the vibrations at Γ by perturbation theory in PBEsol, for the relaxed crystal."], "values": {"electronic_permittivity": 6.52, "static_permittivity": 15.8, "refractive_index": 2.553, "birefringence": 0.103, "lowest_optical_vibration_at_Γ_in_cm⁻¹": 82, "highest_vibration_at_Γ_without_the_longitudinal_shift_in_cm⁻¹": 405, "highest_vibration_at_Γ_with_the_longitudinal_shift_in_cm⁻¹": 468}, "structure": {"origin_choice": 2, "cell": {"a": 3.987, "c": 5.088}, "sites": [["Pb", "2c", 0.25, 0.25, 0.2328], ["O", "2a", 0.75, 0.25, 0]], "relaxed_in": "PBEsol", "starting_structure": "a measured one from the Crystallography Open Database"}, "notes_on_the_results": {"notes": ["Electronic permittivity ε∞, with the ions held: 6.69 in the plane of a and b and 6.17 along c, with a mean of 6.52. Well below the gap and above the vibrations, the mean gives a refractive index of 2.553, and the birefringence is 0.103, with the lower index for a field along c.", "Born charges in e, as means over directions: Pb +2.85 (principal values +2.25, +3.15 and +3.15), O −2.85 (principal values −3.15, −3.15 and −2.25).", "Static permittivity, with the ions free and the cell held: 19.3 in the plane of a and b and 8.89 along c, with a mean of 15.8. Of the 9.32 that the ions add to the mean, 8.41 comes from the vibration at 254 cm⁻¹ (kinetic energy 93% O) and 0.91 from that at 390 cm⁻¹ (93% O). The polar vibrations' mean frequency, weighted by what each adds and taken over inverse squares, is 261 cm⁻¹.", "Optical vibrations at Γ, without the longitudinal shift, in cm⁻¹: 82 (×2), 146, 254* (×2), 341, 390*, 405 (×2). Those marked * are infrared-active. The lowest one's kinetic energy is 99% Pb, and the highest one's 99% O. With the field that a long polar wave brings, the highest frequency in any direction is 468 cm⁻¹, and that vibration's kinetic energy is 93% O."]}, "run_times": {"this_calculation": ["Our DFT code, PBEsol DFPT Γ-point phonons, permittivity and Born charges with their ground state (4 atoms, 192 k-points, 384-point k-mesh for the field's response in a reduced basis, 1,440-point k-mesh for the sum of the electric susceptibility): 71 s on 4 vCPUs (Intel Xeon)."]}}